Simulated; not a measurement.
{"formula": "Ca5TaN5", "space_group": "Pbcm", "property": "relaxed structure and formation energy", "method": {"name": "r²SCAN", "program": "dft", "known_error": "On compounds other than oxides and halides in our tests, it missed measured formation enthalpies by 0.06 eV per atom and volumes by 1.6% on average. Its competing phases and elements may have used any of our builds. Put on one zero, their energies agreed within 0.13 meV per atom in nine of ten, but about one magnetic run in fifty ended in another state."}, "notes": ["A learned potential took the relaxation's first steps, and DFT finished it. No distortion of lower symmetry was looked for, except any that an order of spins or orbitals brings, so the crystal may be unstable against one.", "The values with spin–orbit coupling rest on a further run, with no atom moved. All the others leave it out.", "The hull is built from a list of measured and predicted phases of these elements, in the same method. Most of those were relaxed by a learned potential and then loosely by DFT, which in a few left the potential's cell as it was.", "In our tests the cohesive energies of 22 transition metals missed by 0.4 eV per atom on average, and a compound carries its elements' errors in proportion.", "A label such as Ca1 counts that element's sites, in the structure's order.", "The formation energy is relative to fcc Ca, bcc Ta and N₂ molecules.", "Our list of phases has no other structure of this formula, so none was compared.", "The gap in r²SCAN is typically 20 to 30% too narrow, by our tests."], "structure": {"cell": {"a": 6.134, "b": 16.931, "c": 6.88}, "sites": [["Ca", "4c", 0.0287, 0.25, 0], ["Ca", "4d", 0.177, 0.0806, 0.25], ["Ca", "4d", 0.4966, 0.2351, 0.25], ["Ca", "8e", 0.3099, 0.5798, 0.0059], ["Ta", "4d", 0.2601, 0.4066, 0.25], ["N", "4d", 0.0403, 0.9431, 0.25], ["N", "4d", 0.1517, 0.676, 0.25], ["N", "4d", 0.4635, 0.4935, 0.25], ["N", "8e", 0.3423, 0.1569, 0.5221]], "relaxed_in": "r²SCAN", "before_relaxation": {"source": "a guess, made by putting other elements into another crystal's structure, and relaxing or resizing it with learned potentials", "space_group": "Pbcm", "cell": {"a": 6.122, "b": 16.893, "c": 6.882}, "sites": [["Ca", "4c", 0.0294, 0.25, 0], ["Ca", "4d", 0.177, 0.0797, 0.25], ["Ca", "4d", 0.4956, 0.2362, 0.25], ["Ca", "8e", 0.3123, 0.5808, 0.0055], ["Ta", "4d", 0.2574, 0.407, 0.25], ["N", "4d", 0.0467, 0.9414, 0.25], ["N", "4d", 0.1523, 0.6773, 0.25], ["N", "4d", 0.4593, 0.4947, 0.25], ["N", "8e", 0.3421, 0.1568, 0.5227]]}}, "values": {"formation_energy_eV_per_atom": -1.311, "energy_above_hull_meV_per_atom": 0, "cohesive_energy_eV_per_atom": 5.16, "band_gap_eV": 1.98, "gap_is_direct": false, "least_direct_gap_eV": 2.03, "density_g_per_cm3": 4.2, "volume_Å3_per_atom": 16.24, "magnetic_order": "none", "formation_energy_with_spin_orbit_eV_per_atom": -1.311, "band_gap_with_spin_orbit_eV": 1.98, "least_direct_gap_with_spin_orbit_eV": 2.03, "dimensions_of_bonding": 3, "is_polar": false, "nearest_neighbours_Å": {"Ta–N": 1.93, "Ca–N": 2.38}, "neighbours": {"Ca1": "4 N (2 at 2.40 and 2 at 2.49 Å) [CaN₄, with angles of 79, 94, 125 and 130°]", "Ca2": "5 N at 2.47 to 2.65 Å [distorted CaN₅ trigonal bipyramid]", "Ca3 and Ca4": "5 N at 2.38 to 2.59 Å", "Ta": "4 N (1 at 1.93, 1 at 1.94 and 2 at 1.97 Å) [TaN₄ tetrahedron, angles 105 to 115°]", "N1": "1 Ta at 1.94 Å and 3 Ca (2 at 2.45 and 1 at 2.47 Å)", "N2": "6 Ca at 2.38 to 2.58 Å", "N3 and N4": "1 Ta at 1.93 to 1.97 Å and 5 Ca at 2.42 to 2.65 Å"}, "shortest_distances_of_other_pairs_Å": {"Ca–Ta": 3.18, "Ca–Ca": 3.27}, "lowest_mixture_of_other_formulas": [{"formula": "Ca2TaN3", "space_group": "Cmc2_1", "share_of_atoms": 0.545, "formation_energy_eV_per_atom": -1.48, "structure_is_by_analogy": true}, {"formula": "Ca3N2", "space_group": "Ia-3", "share_of_atoms": 0.455, "formation_energy_eV_per_atom": -0.953, "structure_is_from": "the Materials Project"}], "energy_above_that_mixture_meV_per_atom": -71}, "notes_on_the_results": {"notes": ["Through its 4 to 5 N, each Ca shares edges with 4 to 7 Ca and 0 to 1 Ta, and corners with 5 to 10 Ca (Ca–N–Ca 84 to 171°) and 2 to 4 Ta. Through its 4 N, Ta shares edges with 3 Ca, and corners with 12 Ca.", "The relaxed crystal is itself among the listed phases, one built by analogy with a form of Ca₅VN₅.", "No moments survive from a start with parallel spins.", "The band gap is indirect, from the zone-boundary point k = (0.5, 0, 0) to Γ. The least direct gap lies at Γ. Here k is in the reciprocal axes of the conventional cell."]}, "run_times": {"relaxation_and_ground_state": ["The learned potential PET-MAD, first guess at the structure, which DFT may not use (44 atoms): 13 s on 4 vCPUs (AMD EPYC).", "r²SCAN single point, 2 runs (44 atoms): 15 s (60 k-points) and 18 s (18 k-points, spin-polarised) on 16 vCPUs (AMD EPYC).", "r²SCAN single point (44 atoms, 12 k-points): 20 s on 4 vCPUs (AMD EPYC).", "r²SCAN relaxation (44 atoms, 18 k-points, 5 steps): 22 s on 16 vCPUs (AMD EPYC).", "r²SCAN single point with band energies, 3 runs (44 atoms, 18 k-points): from 14 s (bands at 7 k-points) to 25 s (bands at 36 k-points) on 16 vCPUs (AMD EPYC), summing to 57 s.", "r²SCAN+SOC single point with band energies (44 atoms, 12 k-points, bands at 13 k-points): 46 s on 16 vCPUs (AMD EPYC).", "Together these used 44 vCPU-minutes."]}}